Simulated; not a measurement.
{"material": "HfO2 with Al on 12.5% of the cation sites, Ge on 6.25% of the cation sites and compensating vacancies on 3.12% of the O sites, stress-free", "series": ["Fluorite oxides with 4 Al on cation sites, 2 Ge on cation sites and 2 anion vacancies, in a cell of 32 formula units, stress-free: the host changes", "HfO2 with 4 Al on cation sites, 2 X on cation sites and 2 anion vacancies, in a cell of 32 formula units, stress-free: the element X changes", "HfO2 with 2n Al on cation sites, n Ge on cation sites and n anion vacancies, in a cell of 32 formula units, stress-free: the number n changes", "HfO2 with 4 X on cation sites, 2 Ge on cation sites and 2 anion vacancies, in a cell of 32 formula units, stress-free: the element X changes"], "method": "Plane-wave PAW DFT in our DFT code, with static nuclei, in a neutral periodic cell of 32 formula units, Hf26Al4Ge2O62. Structures were searched with the learned potential PET-MAD, which also proposed the steps, and relaxed on r²SCAN+rVV10's forces at the k-point (¼, ¼, ¼). Values in r²SCAN, PBEsol and LDA are each relaxed again in that functional, on its own lattice, and HSE06's are single points on the r²SCAN+rVV10 structures. Energies, gaps and charges are taken on four k-points that include Γ, after a search for lower electronic states, which also tries spin in the main method, and in the others if the gap is narrow. A gap is between the last filled and the first empty level there, a defect's included. The smooth cutoff is centred at 570 eV, or 510 eV in HSE06. The cell's edges are free and its angles held. The polar phase's long axis is a, its polar and spacer layers alternate along b, and its polar axis is c. Space groups are those of the pure oxides. The starting state was tested for a plateau by relaxing its atoms further, towards 0.001 eV/Å, and then its cell if they moved, and any fall of over 0.5 meV per formula unit was kept. The reversed states and any minimum on a route weren't tested so. The cations are in one fixed quasi-random arrangement. Coordinations are Hoppe's effective ones, with their weighted bond lengths. The dopants' and vacancies' sites aren't searched again in the reversed state, so it can differ in energy. Uniform reversal is a climbing elastic band on which the rows of anions along c are held in step, as is the ions' net shift along a and b. The atoms are otherwise free. A barrier is its top over the starting state. That top wasn't tested for a second unstable direction, so a lower way may lie beside it. The polarisation is half the charge that a reversal moves along c, by Berry phases. Those phases, and the images' and the reversed state's energies, are at (¼, ¼, ¼). The steepest slope is the field along c at which the band's own path would run downhill throughout. Nothing is relaxed in a field, so it only estimates the intrinsic coercive field. Real films switch by nuclei and moving walls, at lower fields. The free path holds no atoms, and its barrier depends on the cell's size. It was searched with PET-MAD, on which its way between the saddles rests. The other methods have only the saddle that is highest in the main one.", "known_errors": ["The checks against measurements give mean differences, for r²SCAN+rVV10 unless another method is named. Our marks were set beforehand. A value's is in brackets, and changes between compositions or stresses have to be within 50% of their size, with 80% going the right way.", "The polarisation by the tetragonal route, against spontaneous ones inferred from Y-doped HfO2 films: 12% off on 3 values (mark 20%). This met our marks.", "That polarisation, against √3 times the remanent one of (111) HfO2 films with Ce, Y or Zr: 2.1 times as large on 5 values (mark 20%); the changes are 46% off; 2 of 2 go the right way. This missed our marks. A remanent value counts only the part of a film that is polar and switches.", "The steepest slope of a uniform reversal's energy against its polarisation, on the route where it's least, against the coercive fields along c of (111) HfO2 films with Ce, Y or Zr: 7.7 times as large on 5 values (mark 50%). This missed our marks. Films switch by nuclei and moving walls.", "Barriers have no measured values. Other dopants weren't checked, nor the effects of vacancies or strain.", "VASP's r²SCAN+rVV10 differs by 4% on 22 barriers (of 74 meV per formula unit on average).", "In undoped crystals, on 24 barriers (of 106 meV per formula unit on average), the differences from the RPA are 5% for r²SCAN+rVV10, 7% for r²SCAN, 5% for PBEsol, 9% for LDA and 12% for HSE06.", "The free path is searched twice, the second time harder, and the lower sound one is kept. ", "Our DFT code warns that the Berry phases' mesh is coarse, but 2×2×4 k-points changed 15 polarisations by 0.3% at most.", "Another quasi-random arrangement of the dopants changed 48 uniform barriers by 11% on average, and 37 meV per formula unit at most."], "doubts": ["Some of these results are doubtful; see the notes after them."], "starting_state": {"r²SCAN+rVV10": {"a_b_c_A": [5.213, 4.981, 4.991], "volume_per_cation_site_A3": 32.39, "by_element": {"Al": {"coordination": 5.3, "bond_A": 1.918, "bader_charge_e": 2.6}, "Hf": {"coordination": 6.3, "bond_A": 2.11, "bader_charge_e": 2.72}, "Ge": {"coordination": 4.4, "bond_A": 1.816, "bader_charge_e": 2.49}, "O": {"coordination": 3.0, "bond_A": 2.056, "bader_charge_e": -1.39}}, "mean_anion_shifts_from_fluorite_A": {"tetragonal_along_a": 0.368, "polar_along_c": 0.146, "antipolar_along_c": 0.235}}, "gap_eV": {"r²SCAN+rVV10": 4.2, "HSE06": 5.38}}, "uniform_reversal": {"by the tetragonal structure": {"motion": "The threefold oxygens go back through their fluorite sites, and the same layers end polar.", "barrier_meV_per_formula_unit": {"r²SCAN+rVV10": 41.7, "PBEsol": 38.3, "HSE06": 36.0}, "polarisation_uC_per_cm2": {"r²SCAN+rVV10": 32.3, "r²SCAN": 30.0, "PBEsol": 33.2, "LDA": 35.5}, "reversed_state's_energy_meV_per_formula_unit": {"r²SCAN+rVV10": 23.7, "r²SCAN": 22.9, "PBEsol": 21.1, "LDA": 22.6}, "no_field": "In r²SCAN+rVV10, r²SCAN, PBEsol and LDA the band takes another way, or is too irregular for one.", "r²SCAN+rVV10": {"tetragonal_minimum": "a distorted one, in which only 41% of the Hf and Zr that could have eight bonds keep them", "note": "A structure on the way lies below both polar states, so they're only metastable against it.", "anions'_mean_travel_against_the_cations_A": 0.353, "effective_charge_of_an_anion_over_that_travel_e": -1.91, "images": {"charge_switched_uC_per_cm2": [0.0, 5.2, 10.5, 15.5, 19.8, 21.0, 22.9, 24.3, 25.0, 29.2, 35.7, 43.2, 50.3, 57.8, 64.7], "energy_meV_per_formula_unit": [0.0, 11.7, 33.4, 41.7, 38.8, 36.1, 27.3, 6.3, -5.3, 2.8, 17.9, 30.2, 33.7, 29.0, 23.7], "largest_force_left_eV_per_A": 0.06}}, "top": {"r²SCAN+rVV10": {"a_b_c_A": [5.212, 5.015, 4.989], "volume_per_cation_site_A3": 32.6, "by_element": {"Al": {"coordination": 4.2, "bond_A": 1.858, "bader_charge_e": 2.59}, "Hf": {"coordination": 6.2, "bond_A": 2.108, "bader_charge_e": 2.72}, "Ge": {"coordination": 4.4, "bond_A": 1.815, "bader_charge_e": 2.49}, "O": {"coordination": 2.8, "bond_A": 2.041, "bader_charge_e": -1.39}}, "mean_anion_shifts_from_fluorite_A": {"tetragonal_along_a": 0.353, "polar_along_c": 0.058, "antipolar_along_c": 0.117}}, "gap_eV": {"r²SCAN+rVV10": 3.97, "HSE06": 5.16}}}, "with the layers changing roles": {"motion": "The spacer layers turn polar as the polar ones turn into spacers. Halfway is the Pbcn structure, or the tetragonal one where the antipolar shift vanishes.", "no_band_to_a_reversed_state": "In r²SCAN+rVV10 the reversed state distorted past our own limits for counting it as that phase, or changed its variant. It ended 0.29 Å rms from the pure polar phase, with 4 atoms over 0.7 Å from its sites, and 34% of the way to the Pbcn phase."}, "across the cation planes": {"motion": "The threefold oxygens go on through a plane of cations, by the Pbcm structure. That moves charge the opposite way to the other two routes.", "no_band_to_a_reversed_state": "In r²SCAN+rVV10 the reversed state distorted past our own limits for counting it as that phase, or changed its variant. It ended 0.37 Å rms from the pure polar phase, with 7 atoms over 0.7 Å from its sites, and 41% of the way to the Pbcn phase."}}, "lowest_free_path_found": {"search": "PET-MAD relaxed 6 paths, towards 1 reversed state. The one that was kept, by its r²SCAN+rVV10 top, began as the route by the tetragonal structure, taken as a moving front. It has 4 high summits in PET-MAD, of which r²SCAN+rVV10 refined 1.", "barrier_meV_per_formula_unit": {"r²SCAN+rVV10": 26.6, "r²SCAN": 24.3, "PBEsol": 24.0, "LDA": 25.4, "HSE06": 23.1}, "PET-MAD": {"deepest_well_on_the_way_under_both_polar_states_meV_per_formula_unit": 8}, "r²SCAN+rVV10": {"barrier_eV_per_cell": 0.85, "barrier_over_the_lowest_uniform_one": 0.64, "rows_of_oxygen_at_the_top": {"under a fifth of the way": 0, "on their way": 1, "over four fifths of the way": 7}}, "top": {"r²SCAN+rVV10": {"a_b_c_A": [5.216, 4.95, 5.041], "volume_per_cation_site_A3": 32.54, "by_element": {"Al": {"coordination": 5.0, "bond_A": 1.894, "bader_charge_e": 2.59}, "Hf": {"coordination": 6.2, "bond_A": 2.105, "bader_charge_e": 2.72}, "Ge": {"coordination": 4.7, "bond_A": 1.851, "bader_charge_e": 2.5}, "O": {"coordination": 2.9, "bond_A": 2.049, "bader_charge_e": -1.39}}, "mean_anion_shifts_from_fluorite_A": {"tetragonal_along_a": 0.365, "polar_along_c": -0.159, "antipolar_along_c": -0.253}}, "gap_eV": {"r²SCAN+rVV10": 4.13, "HSE06": 5.32}}}, "changes": {"from": "HfO2, stress-free", "the barrier to uniform reversal by the tetragonal structure, in meV per formula unit": {"r²SCAN+rVV10": -43.9, "PBEsol": -41.5, "HSE06": -44.2, "methods_agree_on_the_sign": "yes"}, "the barrier on the lowest free path found, in meV per formula unit": {"r²SCAN+rVV10": -34.3, "r²SCAN": -41.1, "PBEsol": -36.0, "LDA": -34.3, "methods_agree_on_the_sign": "yes", "note": "The two paths lead to different reversed states, by different routes, which the methods can rank differently."}, "the polarisation that reverses by the tetragonal structure, in μC/cm²": {"r²SCAN+rVV10": -21.6, "r²SCAN": -22.2, "PBEsol": -21.2, "LDA": -21.4, "methods_agree_on_the_sign": "yes"}}, "r²SCAN+rVV10_structure_at_the_top_by_the_tetragonal_structure": {"cell_A": [[10.424, 0.0, 0.0], [0.0, 10.03, 0.0], [0.0, 0.0, 9.977]], "fractional_positions": {"Al": "0.0006 0.9950 0.9963; 0.5412 0.5244 0.5440; 0.4932 0.7398 0.7691; 0.7423 0.4833 0.2677", "Hf": "0.0115 0.9975 0.4937; 0.9870 0.2362 0.2375; 0.9849 0.2368 0.7465; 0.0107 0.5100 0.9863; 0.0120 0.4942 0.4988; 0.0079 0.7595 0.2466; 0.9850 0.7608 0.7648; 0.2351 0.0190 0.2467; 0.2331 0.0079 0.7645; 0.2662 0.2759 0.0222; 0.2651 0.2422 0.5020; 0.2486 0.5003 0.7475; 0.2757 0.7516 0.9986; 0.2493 0.7606 0.5189; 0.4823 0.0136 0.0170; 0.4911 0.9801 0.5219; 0.4940 0.2476 0.7525; 0.5082 0.5092 0.0170; 0.5257 0.7469 0.2625; 0.7331 0.0025 0.2362; 0.7375 0.0060 0.7369; 0.7547 0.2559 0.0093; 0.7626 0.2392 0.4871; 0.7561 0.4931 0.7555; 0.7635 0.7315 0.0251; 0.7665 0.7282 0.4969", "Ge": "0.1965 0.4975 0.2418; 0.5065 0.2580 0.2753", "O": "0.1464 0.1576 0.1277; 0.1023 0.1316 0.3727; 0.1401 0.1231 0.6256; 0.0663 0.1019 0.8692; 0.0776 0.4017 0.1479; 0.1784 0.3889 0.3847; 0.0907 0.3752 0.6392; 0.1590 0.3798 0.8922; 0.1634 0.6422 0.1315; 0.1172 0.6200 0.3670; 0.1580 0.6148 0.6157; 0.1101 0.6296 0.8675; 0.0785 0.9117 0.1371; 0.1569 0.8777 0.3782; 0.0937 0.8699 0.6328; 0.1475 0.8707 0.8909; 0.3994 0.1591 0.1592; 0.3417 0.0750 0.4073; 0.3923 0.1147 0.6443; 0.3287 0.1139 0.9085; 0.3264 0.4267 0.1473; 0.4222 0.3329 0.4070; 0.3370 0.3492 0.6599; 0.4209 0.3538 0.9121; 0.4194 0.6575 0.1264; 0.4120 0.6212 0.6256; 0.3623 0.6091 0.8791; 0.3448 0.8993 0.1354; 0.4088 0.8156 0.4081; 0.3368 0.8772 0.6475; 0.4192 0.8572 0.8947; 0.6446 0.1149 0.0976; 0.5952 0.1248 0.3531; 0.6383 0.1188 0.6037; 0.5782 0.0886 0.8557; 0.5769 0.3637 0.1534; 0.6725 0.3803 0.3925; 0.5874 0.3900 0.6531; 0.6587 0.4009 0.9080; 0.6659 0.6031 0.1510; 0.5882 0.6174 0.3984; 0.6641 0.6212 0.6346; 0.6054 0.6634 0.8946; 0.6048 0.8692 0.1136; 0.6552 0.8770 0.3905; 0.5805 0.8722 0.6770; 0.8966 0.1132 0.0950; 0.8551 0.1034 0.3563; 0.8900 0.1032 0.6143; 0.8134 0.1557 0.8430; 0.8311 0.3619 0.1647; 0.9306 0.3345 0.4082; 0.8361 0.3533 0.6416; 0.9075 0.3725 0.8918; 0.9171 0.6315 0.1163; 0.8488 0.5881 0.3734; 0.9110 0.6147 0.6305; 0.8582 0.6254 0.8782; 0.8385 0.8511 0.1702; 0.9191 0.8391 0.4112; 0.8334 0.8512 0.6514; 0.8816 0.8862 0.9046"}}, "notes_on_the_results": {"doubts": ["The cell that is listed as the polar phase is strongly distorted, and lies 34% of the way to the tetragonal phase. The other energies count from it."]}, "run_times": ["tighter r²SCAN+rVV10 relaxations of the phases in our DFT code, 15 runs (94 atoms): 54 to 234 s each on 8 vCPUs (AMD EPYC, Intel Xeon).", "one route's r²SCAN+rVV10 relaxations and elastic bands in our DFT code, with starts and steps from PET-MAD, 4 runs (94 atoms): 275 to 4,919 s each on 8 vCPUs (AMD EPYC, Intel Xeon).", "a search for paths with PET-MAD, and its r²SCAN+rVV10 saddles in our DFT code, 2 runs (94 atoms): 687 to 934 s each on 16 vCPUs (AMD EPYC, Intel Xeon).", "r²SCAN+rVV10 single points in our DFT code, with a search for lower electronic states and Bader charges (94 atoms): 1,551 s on 8 vCPUs (AMD EPYC).", "the phases, bands and saddle relaxed again in r²SCAN, in our DFT code, with steps from PET-MAD (94 atoms): 1,999 s on 8 vCPUs (Intel Xeon).", "tighter r²SCAN relaxations of the phases in our DFT code (94 atoms): 426 s on 8 vCPUs (AMD EPYC).", "r²SCAN single points in our DFT code, with a search for lower electronic states (94 atoms): 592 s on 8 vCPUs (AMD EPYC).", "the phases, bands and saddle relaxed again in PBEsol, in our DFT code, with steps from PET-MAD (94 atoms): 2,349 s on 8 vCPUs (Intel Xeon).", "tighter PBEsol relaxations of the phases in our DFT code (94 atoms): 251 s on 8 vCPUs (AMD EPYC).", "PBEsol single points in our DFT code, with a search for lower electronic states (94 atoms): 145 s on 8 vCPUs (AMD EPYC).", "the phases, bands and saddle relaxed again in LDA, in our DFT code, with steps from PET-MAD (94 atoms): 1,151 s on 8 vCPUs (AMD EPYC).", "tighter LDA relaxations of the phases in our DFT code (94 atoms): 271 s on 8 vCPUs (Intel Xeon).", "LDA single points in our DFT code, with a search for lower electronic states (94 atoms): 401 s on 8 vCPUs (Intel Xeon).", "HSE06 single points in our DFT code, with a search for lower electronic states (94 atoms): 4,232 s on 16 vCPUs (AMD EPYC 9755).", "r²SCAN+rVV10 single points in our DFT code, with a search for lower electronic states and Berry phases (94 atoms): 1,436 s on 8 vCPUs (Intel Xeon).", "r²SCAN single points in our DFT code, with a search for lower electronic states and Berry phases (94 atoms): 742 s on 8 vCPUs (AMD EPYC).", "PBEsol single points in our DFT code, with a search for lower electronic states and Berry phases (94 atoms): 679 s on 8 vCPUs (Intel Xeon).", "LDA single points in our DFT code, with a search for lower electronic states and Berry phases (94 atoms): 187 s on 8 vCPUs (AMD EPYC).", "r²SCAN+rVV10 single points in our DFT code, with a search for lower electronic states, 2 runs (94 atoms): 262 to 429 s each on 8 vCPUs (AMD EPYC, Intel Xeon).", "HSE06 single points in our DFT code, with a search for lower electronic states (94 atoms): 13 s on one H100."]}